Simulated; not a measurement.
{"formula": "PtGaS", "space_group": "P2_1", "property": "band gap under pressure", "method": {"name": "r²SCAN, from cells of slightly less and more volume with the shape and atoms relaxed, at 0 K", "program": "dft", "known_error": "In our tests of r²SCAN on nine mostly stiff crystals without moments, the gap's dE/d ln V was on average 1.0 eV from the measured one and its dE/dP 7 meV per GPa, though a soft crystal's error per GPa can be many times that."}, "notes": ["The slopes leave out spin–orbit coupling, which can change them."], "caution": "Some of these results are doubtful; see the notes after them.", "values": {"gap_slope_with_pressure_meV_per_GPa": 6.2, "gap_slope_with_log_volume_eV": -0.78, "least_direct_gap_slope_with_log_volume_eV": -0.14, "hydrostatic_bulk_modulus_GPa": 127}, "structure": {"cell": {"a": 6.08, "b": 6.08, "c": 6.179, "beta": 114.59}, "sites": [["Pt", "2a", 0.2123, 0, 0.4579], ["Pt", "2a", 0.2398, 0.4982, 0.9487], ["Ga", "2a", 0.1624, 0.8677, 0.0589], ["Ga", "2a", 0.348, 0.3672, 0.3781], ["S", "2a", 0.1695, 0.6151, 0.5545], ["S", "2a", 0.3518, 0.107, 0.8664]], "relaxed_in": "r²SCAN", "starting_structure": "a calculated one from the Alexandria database"}, "ground_state": {"method": "r²SCAN", "program": "dft", "energy_above_hull_meV_per_atom": 117, "band_gap_eV": 0.36, "band_gap_with_spin_orbit_eV": 0.34, "magnetic_order": "none"}, "notes_on_the_results": {"notes": ["With 1% less and more volume (steps of 0.01 in ln V), and the shape and atoms relaxed, the pressure changes by +1.30 and −1.23 GPa, which is a bulk modulus of 127 GPa. Each 1% of volume changes a by 0.32%, b by 0.36% and c by 0.28%, and the angles too.", "The r²SCAN gap changes by +8 meV when squeezed and by −8 meV when stretched, so dE/d ln V is −0.78 eV and dE/dP is 6.2 meV per GPa.", "The least direct gap changes by +2 meV when squeezed and by −1 meV when stretched, so its dE/d ln V is −0.14 eV and its dE/dP is 1.1 meV per GPa.", "A slope of under 1 eV in the volume is within the method's error, so even its sign is unsure.", "The remaining notes are on the crystal's structure and ground state.", "In r²SCAN, a gap as narrow as this crystal's is often half the real one, or less."]}, "run_times": {"this_property": ["r²SCAN relaxation in a fixed cell, 7 runs (12 atoms, 180 k-points): from 10 s to 42 s (both of those: 3 steps) on 16 vCPUs, summing to 3.0 min.", "r²SCAN single point with band energies, 3 runs (12 atoms, 5×5×5 k-mesh, bands at 58 k-points): 6 to 17 s each on 16 vCPUs, summing to 40 s.", "Together these used 59 vCPU-minutes."]}}